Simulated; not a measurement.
{"formula": "YZr", "space_group": "Pbcm", "property": "relaxed structure and formation energy", "method": {"name": "r²SCAN", "program": "dft", "known_error": "On alloys and other crystals with few anions or none in our tests, it missed measured formation enthalpies by 0.05 eV per atom and volumes by 1.5% on average. Its competing phases and elements may have used any of our builds. Put on one zero, their energies agreed within 0.13 meV per atom in nine of ten, but about one magnetic run in fifty ended in another state."}, "notes": ["A learned potential took the relaxation's first steps, and DFT finished it. No distortion of lower symmetry was looked for, except any that an order of spins or orbitals brings, so the crystal may be unstable against one.", "The hull is built from a list of measured and predicted phases of these elements, in the same method. Most of those were relaxed by a learned potential and then loosely by DFT, which in a few left the potential's cell as it was.", "In our tests the cohesive energies of 22 transition metals missed by 0.4 eV per atom on average, and a compound carries its elements' errors in proportion.", "The states at the Fermi level are averaged over about 0.1 eV.", "The formation energy is relative to hcp Y (ferromagnetic in r²SCAN, unlike the real metal; the moments lower that metal by about 40 meV per Y atom) and ω-Zr (lower in r²SCAN than its usual form)."], "caution": "Some of these results are doubtful; see the notes after them.", "values": {"formation_energy_eV_per_atom": 0.064, "energy_above_hull_meV_per_atom": 64, "cohesive_energy_eV_per_atom": 4.84, "band_gap_eV": 0.0, "states_at_fermi_level_per_eV_per_atom": 0.89, "unenhanced_sommerfeld_coefficient_mJ_per_K2_per_mol_of_atoms": 2.1, "density_g_per_cm3": 5.25, "volume_Å3_per_atom": 28.47, "magnetic_order": "ferromagnetic", "kind_of_order_is_decided_in_this_method": true, "net_moment_μB_per_formula_unit": 0.2, "dimensions_of_bonding": 3, "is_polar": false, "nearest_neighbours_Å": {"Zr–Zr": 3.08, "Y–Zr": 3.21}, "neighbours": {"Y": "5 Zr at 3.21 to 3.66 Å and 6 Y (2 at 3.60, 2 at 3.62 and 2 at 3.71 Å)", "Zr": "6 Zr (2 at 3.08, 2 at 3.11 and 2 at 3.27 Å) and 5 Y at 3.21 to 3.66 Å"}, "lowest_mixture_of_other_formulas": [{"formula": "Y", "share_of_atoms": 0.5}, {"formula": "Zr", "share_of_atoms": 0.5}], "energy_above_that_mixture_meV_per_atom": 64}, "structure": {"cell": {"a": 7.722, "b": 5.608, "c": 5.26}, "sites": [["Y", "4d", 0.1574, 0.0279, 0.25], ["Zr", "4d", 0.4129, 0.5771, 0.25]], "relaxed_in": "r²SCAN", "before_relaxation": {"source": "a calculated one from the Open Quantum Materials Database", "space_group": "Pbcm", "cell": {"a": 7.156, "b": 5.772, "c": 5.335}, "sites": [["Y", "4d", 0.1469, 0.0583, 0.25], ["Zr", "4d", 0.4013, 0.5915, 0.25]]}}, "notes_on_the_results": {"notes": ["Learned potentials relaxed some other structures of this formula and put them higher, and DFT didn't calculate them, so one may still be lower.", "DFT often gives a metal weak moments that the real one lacks, so this one's may not be real."]}, "run_times": {"relaxation_and_ground_state": ["The learned potential PET-MAD, first guess at the structure, which DFT may not use (8 atoms): 19 s on 4 vCPUs (Intel Xeon).", "r²SCAN single point, 10 runs (8 atoms): from 12 s (150 k-points, light settings) to 82 s (150 k-points, spin-polarised, light settings) on 4 vCPUs, summing to 7.0 min.", "r²SCAN relaxation, 3 runs (8 atoms, 180 k-points): from 34 s (5 steps) to 2.7 min (spin-polarised, 9 steps) on 4 vCPUs (Intel Xeon 6975P-C), summing to 3.9 min.", "r²SCAN single point with band energies (8 atoms, 392 k-points, bands at 180 k-points, spin-polarised): 51 s on 4 vCPUs (Intel Xeon 6975P-C).", "Together these used 48 vCPU-minutes."]}}